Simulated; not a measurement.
{"formula": "Sr4BiSbO", "space_group": "I4mm", "property": "a calculation that gave no result", "of": {"calculation": "a switching path"}, "method": {"name": "a switching path, for the crystal as relaxed in r²SCAN+rVV10", "program": "The DFT code for the ground state"}, "notes": ["The remaining notes are on the crystal's structure and ground state.", "Without spin–orbit coupling, the gap in r²SCAN+rVV10 of a compound of Pb, Bi or Po can be far wider than the real one, as it is in PbTe and Bi₂Te₃.", "With spin–orbit coupling a gap in r²SCAN+rVV10 is usually too narrow, so it needn't be nearer the real one than the gap without."], "structure": {"cell": {"a": 4.967, "c": 17.503}, "sites": [["Sr", "2a", 0, 0, 0], ["Sr", "2a", 0, 0, 0.3391], ["Sr", "4b", 0, 0.5, 0.1612], ["Bi", "2a", 0, 0, 0.8021], ["Sb", "2a", 0, 0, 0.5263], ["O", "2a", 0, 0, 0.1493]], "relaxed_in": "r²SCAN+rVV10", "starting_structure": "a calculated one, made by putting other elements into a structure from the Materials Project or the Crystallography Open Database and relaxing it with the learned potential PET-OMat"}, "ground_state": {"method": "r²SCAN+rVV10", "program": "dft", "energy_above_hull_meV_per_atom": 0, "magnetic_order": "none"}, "notes_on_the_results": {"notes": ["The polarisation would be the change from a reference, a non-polar structure halfway to the reversed crystal, and each one that DFT was given couldn't be relaxed, or changed too far as it relaxed. The search found only far references, which take a large shear, or a shift of over 1.2 Å for some atom or 0.56 Å as a root mean square. A real crystal may well not switch by so long a route."]}, "run_times": {"this_calculation": ["The learned potential PET-OMat, screening of polarisation-switching paths (7 atoms, 2 paths): 15 s on 4 vCPUs (AMD EPYC).", "r²SCAN+rVV10 relaxation, 5 runs (7 atoms): from 8 s (180 k-points, 6 steps) to 27 s (48 k-points, 21 steps) on 16 vCPUs, summing to 92 s.", "r²SCAN+rVV10 relaxation (7 atoms, 48 k-points, 15 steps): 21 s on 4 vCPUs (AMD EPYC).", "r²SCAN+rVV10 single point (7 atoms, 392 k-points): 6 s on 16 vCPUs (AMD EPYC).", "Together these used 29 vCPU-minutes."]}}